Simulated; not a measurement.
{"formula": "NiCo2S4", "space_group": "Fd-3m", "property": "phonon-limited electrical resistivity", "method": {"name": "Harmonic phonons and their coupling to the electrons by linear response in r²SCAN, without spin–orbit coupling, and then the Boltzmann equation, whose result our own script scales to the converged plasma energy", "program": "dft", "known_error": "In our tests it gave 0.35 to 1.6 times the measured resistivities of 37 compounds, and typically 0.85 times."}, "notes": ["The mesh of phonons stands for a supercell 13 Å wide. The electrons' smearing of 0.4 eV, with which the phonons were calculated, can hide a weak charge-density wave. For the sums over the Fermi surface, the phonons and their coupling were interpolated onto a much denser mesh.", "The wire is a square one along an edge of the cubic cell, whose walls scatter every electron diffusely. Wires in other directions may differ: in our two tests on cubic metals, they gave up to 7% more in NiAl, and about twice as much in ReO₃.", "Spin fluctuations are left out, and if they are strong here they would add to the resistivity.", "In our tests on 20 superconductors, λ in r²SCAN was typically 1.5 times the value inferred from experiment."], "values": {"resistivity_300K_microohm_cm": 45, "resistivity_rise_300K_percent_per_K": 0.41, "resistivity_77K_microohm_cm": 4.2, "resistivity_of_8nm_wire_along_best_of_three_axes_300K_microohm_cm": 60, "current_weighted_mean_free_path_300K_nm": 6.0, "drude_lifetime_300K_fs": 14, "electronic_thermal_conductivity_by_wiedemann_franz_300K_W_per_m_K": 16, "plasma_energy_eV": 2.7, "root_mean_square_fermi_speed_1e6_m_per_s": 0.3, "states_of_both_spins_at_fermi_level_per_eV_per_atom": 0.47, "electron_phonon_coupling_lambda": 0.34, "transport_electron_phonon_coupling": 0.34, "phonon_energy_below_which_half_of_the_transport_coupling_lies_meV": 29, "phonon_energy_below_which_half_of_the_resistivity_at_77K_lies_meV": 18}, "measured": ["Measured: resistivity 800 μΩ cm (295 K, room-temperature literature value).", "Measured: resistivity 800 μΩ cm (spinel, 298 K)."], "structure": {"origin_choice": 2, "cell": {"a": 9.299}, "sites": [["Ni", "8a", 0.125, 0.125, 0.125], ["Co", "16d", 0.5, 0.5, 0.5], ["S", "32e", 0.259, 0.259, 0.259]], "relaxed_in": "r²SCAN", "starting_structure": "a calculated one from the Materials Project"}, "ground_state": {"method": "r²SCAN", "program": "dft", "energy_above_hull_meV_per_atom": 0, "magnetic_order": "none"}, "notes_on_the_results": {"notes": ["In μΩ cm, the resistivity is 1207 times the transport coupling, λ_tr, over the square of the plasma energy in eV, times 0.89 for how fully 300 K excites the phonons, and times 0.93 for the rest: the current favours the states that scatter least, and the bands change within kT of the Fermi level. The rise with temperature and the value at 77 K are by Ziman's formula, which at 77 K lay 10 to 80% above the full Boltzmann equation in our tests.", "The mean free path isn't scaled to the converged plasma energy, and its convergence with the mesh for the Fermi surface wasn't checked. With an eighth of the points on the mesh for the Fermi surface, the resistivity comes out 10% lower, and the wire's differs by 2%. That is usually mostly the coarser mesh's own error, and no error bar. The full mesh's density of states is within 3% of the converged one. The phonons' own mesh wasn't refined."]}, "run_times": {"this_property": ["r²SCAN single point, 2 runs (14 atoms): 7 s (4×4×4 k-mesh) and 10 s (432 k-points) on 4 vCPUs (Intel Xeon 6975P-C).", "r²SCAN relaxation (14 atoms, 6×6×6 k-mesh, 2 steps): 9 s on 4 vCPUs (Intel Xeon 6975P-C).", "r²SCAN DFPT electron–phonon coupling with its ground state, Boltzmann resistivity and Eliashberg equations (14 atoms, 6×6×6 k-mesh, 2×2×2 q-mesh, 14×14×14 fine k- and q-mesh): 25 min on 60 vCPUs (AMD EPYC).", "Together these used 25 vCPU-hours."]}}